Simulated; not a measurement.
{"formula": "Mn2ScInO6", "space_group": "R3", "property": "orbital make-up of the electronic states", "method": {"name": "r²SCAN+U (U = 1.7 eV on Mn), with Löwdin's projections of the states", "program": "our DFT code", "known_error": "In our tests on eleven compounds of Cr to Ni, VASP's U, which acts on other orbitals than our DFT code's, gave the d states 1 to 9 points more of the valence edge, in one made the lowest empty state another band's, and moved the d states' centre up by up to 0.4 eV and the anion's p down by up to 0.6 in the five where those were compared, while another choice of orbitals often changes a share by 10 to 60% of itself."}, "notes": ["Our DFT code projects the states on free atoms' orbitals, made orthogonal by Löwdin's method, and our own script averages over energy, so counts and shares are approximate.", "A shell's centre is the mean energy of the middle 80% of its filled states, over all its element's atoms, and its marks are the means around their 10% and 90% points. Its count includes its share of the bonds, so a formally empty shell has one too.", "What a shell has below the lowest energy that is counted, as in the 2s bands of N, O and F, is left out, so its count can be short.", "Energies are from the valence-band top, and states are counted down to −12 eV, or −17 for In 5s. A shell may have gaps between its marks, so its centre is a mean and needn't be a level. Weight in a distant band can pull a mark far out, and the centre too.", "The U lowers the filled states of the shell that it acts on and raises the empty ones, so these figures depend on its size.", "The shares of the highest filled and the lowest empty state are means over any states that are degenerate with them. Those within 0.3 eV can differ, since a flatter band nearby can outweigh that state.", "The rest of the states lies in shells that aren't named, such as most elements' outer s, or in no orbital, as between the atoms. Most metals' empty p shells aren't projected on, so their neighbours' counts and shares take in part of that weight.", "The d shell of Sc is wide enough to take in part of the neighbours' states, so its weight in the filled states can be too high.", "These states are calculated without spin–orbit coupling, which would split In 5p.", "The remaining notes are on the crystal's structure and ground state.", "In our tests on oxides, the gap in r²SCAN with a U missed measured ones by 0.5 eV on average, and was about as often too wide as too narrow.", "r²SCAN+U can choose the wrong magnetic order, or give one to a crystal that really has none."], "structure": {"cell": {"a": 5.246, "c": 14.067}, "sites": [["Mn", "3a", 0, 0, 0], ["Mn", "3a", 0, 0, 0.4871], ["Sc", "3a", 0, 0, 0.6983], ["In", "3a", 0, 0, 0.2081], ["O", "9b", 0.0086, 0.2935, 0.0876], ["O", "9b", 0.0046, 0.6251, 0.2627]], "relaxed_in": "r²SCAN+U (U = 1.7 eV on Mn)", "starting_structure": "a calculated one from the Alexandria database"}, "values": {"filled_shells": {"Mn 3d": {"electrons_per_atom": 4.9, "centre_eV": -3.96, "lower_mark_eV": -6.4, "upper_mark_eV": -1.2}, "Sc 3d": {"electrons_per_atom": 1.2, "centre_eV": -4.17, "lower_mark_eV": -6.3, "upper_mark_eV": -2.3}, "In 5s": {"electrons_per_atom": 0.5, "centre_eV": -6.34, "lower_mark_eV": -7.4, "upper_mark_eV": -3.6}, "In 5p": {"electrons_per_atom": 0.7, "centre_eV": -4.85, "lower_mark_eV": -6.4, "upper_mark_eV": -2.9}, "O 2p": {"electrons_per_atom": 5.0, "centre_eV": -3.84, "lower_mark_eV": -6.2, "upper_mark_eV": -2.0}}, "shares_within_0.3_eV_of_the_valence_band_top_percent": {"Mn 3d": 48, "O 2p": 47, "Sc 3d": 1, "the rest": 4}, "shares_within_0.3_eV_of_the_conduction_band_bottom_percent": {"Mn 3d": 47, "O 2p": 42, "Sc 3d": 2, "In 5p": 1, "the rest": 8}, "shares_of_the_highest_filled_state_percent": {"O 2p": 50, "Mn 3d": 46, "Sc 3d": 1, "the rest": 3}, "shares_of_the_lowest_empty_state_percent": {"Mn 3d": 48, "O 2p": 38, "In 5p": 2, "Sc 3d": 1, "In 5s": 1, "the rest": 10}, "other_spins_edge_below_the_valence_band_top_eV": 2.04, "other_spins_edge_above_the_conduction_band_bottom_eV": 1.39, "top_and_bottom_have_opposite_spins": false}, "ground_state": {"method": "r²SCAN+U", "program": "our DFT code", "energy_above_hull_meV_per_atom": 59, "magnetic_order": "ferromagnetic"}, "run_times": {"this_property": ["Our DFT code, r²SCAN+U single point with density of states (10 atoms, 7×7×7 k-mesh, 13×13×13 k-mesh for the density of states, spin-polarised): 52 s on 16 vCPUs (AMD EPYC)."]}}